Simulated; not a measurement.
{"formula": "Hf6MnIn2", "space_group": "P-62m", "property": "electric field gradients and quadrupole couplings", "method": {"name": "r²SCAN", "program": "dft", "known_error": "In our tests on 74 crystals, none a known magnet or with a U, 83 quadrupole couplings lay typically 10% from the measured ones, but small ones can be far off, and in four salts with nearly degenerate d orbitals Fe's Mössbauer splittings were mostly 1.6 to 3 times too large."}, "notes": ["The gradients are for atoms at rest. Vzz is the tensor's principal value of largest size. A coupling is the size of eQVzz/h, for the isotope's tabulated quadrupole moment Q (Stone, IAEA, INDC(NDS)-0833, 2021). A site's number counts its element's sites in the structure's order.", "Spin–orbit coupling is left out, which can move the gradients at and beside Hf and In. In our tests it moved some heavy elements' by next to nothing, and Bi's in Bi₂Se₃ by over half.", "The remaining notes are on the crystal's structure and ground state.", "r²SCAN can give a metal moments that are too large, or that the real one lacks, and can choose the wrong order."], "caution": "Some of these results are doubtful; see the notes after them.", "structure": {"cell": {"a": 8.083, "c": 3.362}, "sites": [["Hf", "3f", 0.3701, 0, 0], ["Hf", "3g", 0.7474, 0, 0.5], ["Mn", "1a", 0, 0, 0], ["In", "2d", "1/3", "2/3", 0.5]], "relaxed_in": "r²SCAN", "starting_structure": "a calculated one from the Alexandria database"}, "values": {"sites": {"Hf1": {"Vzz_1e21_V_per_m2": 19.1, "asymmetry": 0.69, "isotope": "177Hf", "quadrupole_coupling_size_MHz": 1553, "highest_NQR_line_MHz": 316}, "Hf2": {"Vzz_1e21_V_per_m2": -9.8, "asymmetry": 0.0, "isotope": "177Hf", "quadrupole_coupling_size_MHz": 798, "highest_NQR_line_MHz": 171}, "Mn": {"Vzz_1e21_V_per_m2": 8.53, "asymmetry": 0.0, "isotope": "55Mn", "quadrupole_coupling_size_MHz": 68.0, "highest_NQR_line_MHz": 20.4}, "In": {"Vzz_1e21_V_per_m2": 17.2, "asymmetry": 0.02, "Vzz_axis": "along c (towards a neighbouring In)", "isotope": "115In", "quadrupole_coupling_size_MHz": 321, "highest_NQR_line_MHz": 53.6}}}, "ground_state": {"method": "r²SCAN", "program": "dft", "energy_above_hull_meV_per_atom": 26, "magnetic_order": "antiferromagnetic"}, "notes_on_the_results": {"notes": ["By Löwdin's projections, In's p orbital along the axis of Vzz holds 0.72 electrons, and the two across it 0.97 each on average. These counts move charge from anions to cations, so they compare only between sites with like neighbours, and to about 0.03 electron. In our tests such counts followed large changes of a gradient, but not always those of about 10%.", "At Hf1, Hf2 and Mn, a coarser mesh of k-points may change the gradient by up to a quarter, or by 0.04 × 10²¹ V/m² where it is small.", "The gradients are those of the magnetic state, whose order, uneven filling of the orbitals or slight distortion can give a site a gradient or an asymmetry that the structure's symmetry forbids. Where it makes a site's atoms differ, the largest is given. Vzz runs from −9.80 to −9.25 at Hf2. An NQR line leaves out the hyperfine field of that order, which would split it."]}, "run_times": {"this_property": ["r²SCAN single point with electric field gradients, 2 runs (18 atoms, spin-polarised): 2.1 min (240 k-points) and 4.4 min (576 k-points) on 16 vCPUs (AMD EPYC).", "r²SCAN single point (18 atoms, 240 k-points, spin-polarised): 2.7 min on 16 vCPUs (AMD EPYC).", "Together these used 2.5 vCPU-hours."]}}